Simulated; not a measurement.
{"formula": "LuFe2", "space_group": "Fd-3m", "property": "relaxed structure and ground state", "method": {"name": "vdW-DF-cx", "program": "VASP 6.6.1", "in_general": "The crystal is relaxed with density functional theory in VASP, a plane-wave PAW code, using vdW-DF-cx, a nonlocal van der Waals functional, with spin. DFT starts from a learned potential's guess (PET-MAD or PET-OMat) where that lies near the starting structure, and from the starting structure too where the guess goes far. A few collinear magnetic orders are tried wherever a moment survives, and the relaxation keeps the starting symmetry unless such an order lowers it. All this is at 0 K, for perfectly ordered crystals, without zero-point energy, spin–orbit coupling or a Hubbard U. VASP gives the energies, forces and stresses, and our own optimiser moves the atoms and the cell, with the stress corrected for the finite cutoff.", "caveats": ["This functional's exchange is a GGA's, which makes a magnetic insulator's gap far too narrow, or closes it. In our test rev-vdW-DF2 gave NiCl₂ 1.0 eV, where HSE06 gave 4.2."]}, "notes": ["This functional's exchange is a GGA's, which makes a magnetic insulator's gap far too narrow, or closes it. In our test rev-vdW-DF2 gave NiCl₂ 1.0 eV, where HSE06 gave 4.2."], "values": {"volume_Å3_per_atom": 14.41, "density_g_per_cm3": 11.01, "formation_energy_eV_per_atom": -0.186, "band_gap_eV": 0.0, "magnetic_order": "ferromagnetic", "net_spin_moment_μB_per_formula_unit": 2.84, "largest_atomic_spin_moment_μB": 1.67}, "structure": {"origin_choice": 2, "cell": {"a": 7.019}, "sites": [["Lu", "8a", 0.125, 0.125, 0.125], ["Fe", "16d", 0.5, 0.5, 0.5]], "relaxed_in": "vdW-DF-cx", "starting_structure": "a calculated one from the Materials Project", "before_relaxation": {"space_group": "Fd-3m", "origin_choice": 2, "cell": {"a": 7.204}, "sites": [["Lu", "8a", 0.125, 0.125, 0.125], ["Fe", "16d", 0.5, 0.5, 0.5]]}}, "notes_on_the_results": {"notes": ["Relaxed LuFe₂: space group Fd-3m, 6 atoms in the primitive cell, 14.41 Å³ per atom, 11.01 g/cm³", "Neighbours: Lu has 12 Fe at 2.91 Å and 4 Lu at 3.04 Å. Fe has 6 Fe at 2.48 Å and 6 Lu at 2.91 Å [icosahedron].", "Formation energy: −0.186 eV per atom, from hcp Lu (space group P6_3/mmc) and ferromagnetic bcc Fe (space group Im-3m).", "Magnetism: ferromagnetic, with a net moment of 2.84 μB per formula unit (μ₀M = 0.765 T). The moments within atomic spheres, whose radii are about 0.4 of each atom's shortest bond and so grow with it, are Lu −0.22, Fe 1.67 μB.", "This is the lowest state found from 11 collinear starts. On the structure relaxed from parallel spins, rougher runs with fewer k-points give the states these energies in meV per Fe, by the share of Fe–Fe pairs that are opposed: parallel, 0; 1/4 at 2.48 Å and half at 4.30 Å, +86; 1/3 at 2.48 Å and 2/3 at 4.30 Å, +102; 2/3 at 2.48 Å and 2/3 at 4.30 Å (1.2 μB on Fe), +147. With each relaxed and with the full k-points, the best other state lies 84 meV per Fe higher. The list leaves out further states, from +174 up.", "Band gap (vdW-DF-cx): none, so it is a metal. The density of states at the Fermi level, averaged over about 0.1 eV, is 0.93 per eV per atom. Its spin polarisation is 32%, in favour of the majority spin."]}, "run_times": {"this_calculation": ["VASP, vdW-DF-cx single point, 16 runs: from 42 s (6 atoms, 4×4×4 k-mesh, spin-polarised, light settings) to 9.5 min (12 atoms, 256 k-points, spin-polarised) on 16 vCPUs, summing to 49 min.", "The learned potential PET-OMat, finite-difference Hessian to precondition DFT's relaxation, 2 runs: 8 s (12 atoms) and 10 s (6 atoms) on 4 vCPUs (AMD EPYC).", "VASP, vdW-DF-cx relaxation, 2 runs (spin-polarised): 3.9 min (6 atoms, 6×6×6 k-mesh, 3 steps) and 14 min (12 atoms, 108 k-points, 4 steps) on 16 vCPUs (AMD EPYC).", "VASP, vdW-DF-cx single point with band energies (6 atoms, 8×8×8 k-mesh, bands at 68 k-points, spin-polarised): 3.8 min on 16 vCPUs (AMD EPYC).", "Together these used 19 vCPU-hours."]}}